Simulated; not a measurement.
{"formula": "BaSn2O2(OH)2", "space_group": "P2_1/m", "property": "self-trapping of a carrier as a small polaron", "of": {"carrier": "hole"}, "method": {"name": "r²SCAN+rVV10 supercell at one k-point, searched from several distortions in PBEsol, with the carrier's self-interaction avoided by taking its energy from an orbital of the distorted, neutral cell and its forces from a run with a twentieth of it, and corrected for the cell's size", "program": "VASP 6.6.1, with our DFT code for the permittivities, and pydefect 0.10.1 for the correction", "known_error": "In 34 cases in oxides and halides, of which only three were free holes, it agreed with measurement on whether a carrier traps itself."}, "notes": ["The values leave out spin–orbit coupling.", "The remaining notes are on the crystal's structure and ground state.", "The gap in r²SCAN+rVV10 is typically 20 to 30% too narrow, by our tests."], "caution": "Some of these results are doubtful; see the notes after them.", "structure": {"cell": {"a": 7.181, "b": 5.731, "c": 7.514, "beta": 108.46}, "sites": [["Ba", "2e", 0.191, 0.25, 0.4351], ["Sn", "2e", 0.0873, 0.25, 0.8927], ["Sn", "2e", 0.6475, 0.25, 0.1425], ["O", "2e", 0.5289, 0.25, 0.3593], ["O", "2e", 0.7942, 0.25, 0.7081], ["O", "4f", 0.1466, 0.5013, 0.7247], ["H", "2e", 0.6348, 0.25, 0.4805], ["H", "2e", 0.7042, 0.25, 0.7808]], "relaxed_in": "r²SCAN+rVV10", "starting_structure": "a measured one from the Crystallography Open Database"}, "values": {"trapping_energy_eV": null}, "ground_state": {"method": "r²SCAN+rVV10", "program": "our DFT code", "energy_above_hull_meV_per_atom": 30, "magnetic_order": "none"}, "notes_on_the_results": {"notes": ["The supercell has 72 atoms, and its images lie 10.3 Å apart. In that cell, at one mean-value k-point, away from Γ, VASP relaxed four starting distortions with PBEsol, and then with r²SCAN+rVV10 the lowest that stayed localised. In r²SCAN+rVV10, at that k-point, the undistorted cell's highest filled orbital is 54% on Sn and 44% on O, counting only what lies within spheres about the atoms. The hole's level is the energy of the highest filled orbital of the distorted, neutral cell.", "The numbers below aren't settled, and the hole may not be trapped at all, since it is spread over many atoms, and bound only by the correction for the cell's size.", "The hole may trap itself, but gains only 0.10 eV over a free one at the valence-band top, which is within this method's error. Its level lies 0.54 eV above that edge, and the distortion costs 0.44 eV of that. In this small cell the hole is on the verge of spreading out, so these numbers are for the lowest-energy structure in which it stayed localised. The true polaron may be a little wider, with a slightly different energy, and its level's depth is less certain than usual.", "24% of its orbital is on one Sn, with 19% in all on two more Sn and 14% in all on two O nearby. The first Sn's 3 bonds to O, of 2.07 Å, shorten by 0.06 Å.", "These energies already include pydefect's correction for the cell's small size, mostly for the ions' polarisation beyond it. It lowers the hole's energy by 0.21 eV and deepens its level by 0.43 eV, but those parts depend on the supercell, and only the totals belong to the crystal. The correction uses a high-frequency permittivity of 3.8 to 4.8 by axis, and a static permittivity of 7.1 to 15.0 by axis.", "Starting from a distortion around O didn't leave the hole there in PBEsol. A lower state may have been missed, since the starting structures covered one of the two sites of Sn.", "Hopping barrier: 0.00 eV, too small to resolve, since the hole's energy is about as low at a hop's midpoint as at its ends. The hop that was calculated, between equivalent sites, moves the hole 3.80 Å, counted between the atoms that hold most of it. Tunnelling is left out. Hops by way of the other kinds of Sn site weren't calculated, and may be easier. In our tests on holes in halides this method's barriers were on average 0.1 eV below measured ones, and at worst 0.3 below, and their order was no guide to the measured order.", "The remaining notes are on the crystal's structure and ground state.", "The crystal's relaxation began in space group P2_1 with 18 atoms in the primitive cell, and ended within 0.03 Å of the higher symmetry of space group P2_1/m."]}, "run_times": {"this_property": ["Our DFT code, r²SCAN single point (18 atoms, 36 k-points): 29 s on 4 vCPUs (AMD EPYC).", "Our DFT code, r²SCAN single point (18 atoms, 150 k-points): 12 s on 16 vCPUs (AMD EPYC).", "Our DFT code, r²SCAN single point with band energies, 2 runs (18 atoms, 36 k-points): 11 s (bands at 47 k-points) and 18 s (bands at 93 k-points) on 16 vCPUs (AMD EPYC).", "Our DFT code, r²SCAN single point with band energies (18 atoms, 36 k-points, bands at 27 k-points): 45 s on 4 vCPUs (AMD EPYC).", "Our DFT code, r²SCAN DFPT Γ-point phonons, permittivity and Born charges with their ground state (18 atoms, 60 k-points, further k-points of its own for the field's response): 46 s on 16 vCPUs (AMD EPYC).", "pydefect, finite-size charge corrections, 5 runs: 2 to 3 s each on 4 vCPUs (AMD EPYC), summing to 14 s."]}}